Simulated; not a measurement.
{"formula": "Sc6Mg2O", "space_group": "Fm-3m", "property": "phonon-limited electrical resistivity", "method": {"name": "An attempt at harmonic phonons and their coupling to the electrons by linear response in r²SCAN, without spin–orbit coupling, and then at the Boltzmann equation, whose result our own script scales to the converged plasma energy", "program": "dft", "known_error": "In our tests it gave 0.35 to 1.6 times the measured resistivities of 37 compounds, and typically 0.85 times."}, "notes": ["The DFT code relaxed the crystal again in r²SCAN, where its volume is the same. Linear response gave its harmonic phonons and their coupling to the electrons, on a mesh that stands for a supercell 13 Å wide. The electrons' smearing of 0.4 eV, with which the phonons were calculated, can hide a weak charge-density wave. For the sums over the Fermi surface, the phonons and their coupling were interpolated onto a much denser mesh.", "Spin fluctuations are left out, and if they are strong here they would add to the resistivity."], "caution": "Some of these results are doubtful; see the notes after them.", "values": {"resistivity_300K_microohm_cm": null}, "structure": {"cell": {"a": 9.096}, "sites": [["Sc", "24e", 0.245, 0, 0], ["Mg", "8c", 0.25, 0.25, 0.25], ["O", "4a", 0, 0, 0]], "relaxed_in": "r²SCAN", "starting_structure": "a calculated one from the Alexandria database"}, "ground_state": {"method": "r²SCAN", "program": "dft", "energy_above_hull_meV_per_atom": 52, "magnetic_order": "ferromagnetic", "kind_of_order_is_decided_in_this_method": false}, "notes_on_the_results": {"notes": ["No value is given. The ground state has moments, which a run in PBEsol didn't keep, and this calculation is of the crystal without them.", "The run's numbers follow all the same. They may be far off.", "By the Boltzmann equation, phonons give a perfect crystal 68.7 μΩ cm at 300 K.", "Carriers, in r²SCAN: a plasma energy of 2.74 eV, 1.04 states per eV per atom at the Fermi level, and a root mean square speed of 0.24 × 10⁶ m/s. The density of states is averaged over much less than 0.1 eV, and a mean over that range differs from it.", "Scattering: λ = 0.46, and λ_tr = 0.50 with each collision counted by how much it turns the current. Half of λ_tr comes from phonons under 20.5 meV. The lifetime, by Drude's formula, is 9.51 fs.", "In μΩ cm, the resistivity is 1207 λ_tr over the square of the plasma energy in eV, times 0.92 for how fully 300 K excites the phonons, and times 0.92 for the rest: the current favours the states that scatter least, and the bands change within kT of the Fermi level. With only the temperature and the phonons' excitation changed, as in Ziman's formula, it rises by 0.385% per K at 300 K, and falls to 8.19 μΩ cm at 77 K, where that formula errs high. Half of the resistivity at 77 K comes from phonons under 18.9 meV.", "The mean free path, weighted by the current, is 3.08 nm. A square wire 8 nm wide along an edge of the cubic cell would have 83.9 μΩ cm, if its walls scatter every electron diffusely. Wires in other directions may differ: in our two tests on cubic metals, they gave up to 7% more in NiAl, and about twice as much in ReO₃.", "By Drude's formula, the resistivity is scaled from the plasma energy on the Fermi surface's mesh to the converged one. The mean free path isn't scaled, and its change with the mesh isn't given. With an eighth of the points on the mesh for the Fermi surface, the resistivity comes out within 1%, and the wire's differs by under 1%. The full mesh's density of states is within 3% of the converged one. The phonons' own mesh wasn't refined.", "The remaining notes are on the crystal's structure and ground state.", "The magnetic order is undecided, since the lowest states are too close to rank with confidence. DFT often gives a metal weak moments that the real one lacks, so this one's may not be real."]}, "run_times": {"this_property": ["r²SCAN single point, 2 runs (9 atoms): 4 s (4×4×4 k-mesh) and 8 s (8×8×8 k-mesh) on 4 vCPUs (Intel Xeon).", "r²SCAN relaxation (9 atoms, 6×6×6 k-mesh, 2 steps): 8 s on 4 vCPUs (Intel Xeon).", "r²SCAN DFPT electron–phonon coupling with its ground state, Boltzmann resistivity and Eliashberg equations (9 atoms, 6×6×6 k-mesh, 2×2×2 q-mesh, 16×16×16 fine k- and q-mesh): 8.9 min on 16 vCPUs (AMD EPYC).", "Together these used 2.4 vCPU-hours."]}}